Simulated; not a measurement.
{"material": "amorphous B₀.₅Si₀.₅O₁.₀₇N₀.₄₆ on GaN", "family": "amorphous insulators on GaN and silicon carbide", "design": {"channel": "GaN", "host": "B", "guest": "Si", "share": 0.5, "nitrogen": 0.3}, "what": "one periodic stack of amorphous B₀.₅Si₀.₅O₁.₀₇N₀.₄₆ and GaN(0001), with two interfaces", "formula": "Ga120B27H18N147O63Si27", "method": "Quenched from the melt with the learned potential PET-MAD, and partly relaxed in r²SCAN with the channel's inner planes held. The barriers use this stack's line-up, HSE06 edges for the channel, and dielectric-dependent PBE0 edges for the vibrating glass. The channel is two mirrored halves, whose backs are capped with hydrogen and face each other across a gap.", "check_against_measurements": {"summary": "Barriers for holes were compared with 18 photoemission values from three groups, mostly of simple oxides on GaN. A change of insulator within one group's values was 0.63 eV off, against 1.03 eV for predicting no change, but among the metal oxides alone it was hardly better than predicting no change. Barriers for electrons failed the same check (1.6 eV off, no better than no change), and oxynitrides, the interface's own dipole and the other properties are unchecked.", "properties": {"barrier for holes": {"bar": "missed, with an error in a change of 0.63 eV, where 0.5 was allowed and predicting no change gives 1.03", "least_change_taken_as_resolved": "0.65 eV"}}, "failed": {"barrier for electrons": "an error in a change of 1.63 eV, against a bar of 0.50 and 1.60 for predicting no change"}}, "known_limit": "Against 12 measured cases on GaN and SiC, ten of this method's conduction edges were within about 0.8 eV, as often high as low. MgO's was about 3 eV too low, and that of an oxide of Al and Ti 1.5 eV too high. So a change in the barrier for electrons between insulators was no better than predicting none.", "caveats": ["By our own rule, a cell is partly crystallised if its cations' strongest Bragg peak is over half a perfect crystal's. Glassy ones have 0.15 to 0.4 of it, and some lie between.", "The hybrid's gaps of these glasses can miss those of real films by about 2 eV either way. Silica's is 9.9 eV against a measured 8.9 (Afanas'ev and Stesmans, 2000), and MgO's barriers on GaN are 2.3 eV for holes and 0.1 for electrons, against a measured 1.2 and 2.8 (Supardan and colleagues, 2019)."], "against_photoemission": "This very pair wasn't compared. In the check's SiO₂ on GaN, the barrier for holes is within 0.1 eV of the median of 2 series of measurements (whose values span 1.2 eV). Nitrogen moves the valence edge, and this design may miss by another amount.", "quench_ps": 13.8, "partly_crystallised": false, "strongest_bragg_peak_of_the_cations": 0.175, "barriers_ev": {"electrons": null, "holes": null}, "r2scan_gap_at_one_k_point_ev": 0.071, "largest_force_left_ev_angstrom": 0.088, "structure_from_learned_potential": {"lattice_angstrom": [[9.567, 5.524, 0.0], [-9.567, 5.524, 0.0], [0.0, 0.0, 48.676]], "sites_fractional": [["Ga", 0.0006, 0.5006, 0.5758], ["Ga", 0.1763, 0.8371, 0.5784], ["Ga", 0.0007, 0.0043, 0.5789], ["Ga", 0.1598, 0.3446, 0.5745], ["Ga", 0.3377, 0.6586, 0.5798], ["Ga", 0.3259, 0.1681, 0.5778], ["Ga", 0.5006, 0.5148, 0.5754], ["Ga", 0.6489, 0.8161, 0.5778], ["Ga", 0.4984, 0.006, 0.5742], ["Ga", 0.6659, 0.3379, 0.5759], ["Ga", 0.84, 0.6694, 0.5758], ["Ga", 0.8165, 0.1573, 0.5761], ["N", 0.1707, 0.6678, 0.5649], ["N", 0.3328, 0.006, 0.5625], ["N", 0.162, 0.1746, 0.5643], ["N", 0.33, 0.4982, 0.5613], ["N", 0.4945, 0.8364, 0.5639], ["N", 0.4954, 0.339, 0.5655], ["N", 0.6747, 0.6685, 0.5621], ["N", 0.824, 0.99, 0.5659], ["N", 0.6607, 0.1709, 0.5616], ["N", 0.836, 0.5016, 0.5622], ["N", 0.0084, 0.8399, 0.5651], ["N", 0.9846, 0.3247, 0.5632], ["Ga", 0.1682, 0.6676, 0.5241], ["Ga", 0.3329, 0.0005, 0.5229], ["Ga", 0.1662, 0.1676, 0.5236], ["Ga", 0.3331, 0.5003, 0.5222], ["Ga", 0.499, 0.8333, 0.5235], ["Ga", 0.4989, 0.3338, 0.524], ["Ga", 0.6683, 0.6671, 0.5225], ["Ga", 0.8322, 0.9978, 0.5243], ["Ga", 0.6661, 0.1674, 0.5223], ["Ga", 0.8338, 0.5002, 0.5227], ["Ga", 0.002, 0.8346, 0.5241], ["Ga", 0.9975, 0.3321, 0.5228], ["N", 0.0, 0.5, 0.5099], ["N", 0.1667, 0.8333, 0.5099], ["N", 0.0, 0.0, 0.5099], ["N", 0.1667, 0.3333, 0.5099], ["N", 0.3333, 0.6667, 0.5099], ["N", 0.3333, 0.1667, 0.5099], ["N", 0.5, 0.5, 0.5099], ["N", 0.6667, 0.8333, 0.5099], ["N", 0.5, 0.0, 0.5099], ["N", 0.6667, 0.3333, 0.5099], ["N", 0.8333, 0.6667, 0.5099], ["N", 0.8333, 0.1667, 0.5099], ["Ga", 0.0, 0.5, 0.4697], ["Ga", 0.1667, 0.8333, 0.4697], ["Ga", 0.0, 0.0, 0.4697], ["Ga", 0.1667, 0.3333, 0.4697], ["Ga", 0.3333, 0.6667, 0.4697], ["Ga", 0.3333, 0.1667, 0.4697], ["Ga", 0.5, 0.5, 0.4697], ["Ga", 0.6667, 0.8333, 0.4697], ["Ga", 0.5, 0.0, 0.4697], ["Ga", 0.6667, 0.3333, 0.4697], ["Ga", 0.8333, 0.6667, 0.4697], ["Ga", 0.8333, 0.1667, 0.4697], ["N", 0.1667, 0.6667, 0.4566], ["N", 0.3333, 1.0, 0.4566], ["N", 0.1667, 0.1667, 0.4566], ["N", 0.3333, 0.5, 0.4566], ["N", 0.5, 0.8333, 0.4566], ["N", 0.5, 0.3333, 0.4566], ["N", 0.6667, 0.6667, 0.4566], ["N", 0.8333, 1.0, 0.4566], ["N", 0.6667, 0.1667, 0.4566], ["N", 0.8333, 0.5, 0.4566], ["N", 0.0, 0.8333, 0.4566], ["N", 1.0, 0.3333, 0.4566], ["Ga", 0.1667, 0.6667, 0.4163], ["Ga", 0.3333, 1.0, 0.4163], ["Ga", 0.1667, 0.1667, 0.4163], ["Ga", 0.3333, 0.5, 0.4163], ["Ga", 0.5, 0.8333, 0.4163], ["Ga", 0.5, 0.3333, 0.4163], ["Ga", 0.6667, 0.6667, 0.4163], ["Ga", 0.8333, 1.0, 0.4163], ["Ga", 0.6667, 0.1667, 0.4163], ["Ga", 0.8333, 0.5, 0.4163], ["Ga", 0.0, 0.8333, 0.4163], ["Ga", 1.0, 0.3333, 0.4163], ["N", 0.0, 0.5, 0.4032], ["N", 0.1667, 0.8333, 0.4032], ["N", 0.0, 0.0, 0.4032], ["N", 0.1667, 0.3333, 0.4032], ["N", 0.3333, 0.6667, 0.4032], ["N", 0.3333, 0.1667, 0.4032], ["N", 0.5, 0.5, 0.4032], ["N", 0.6667, 0.8333, 0.4032], ["N", 0.5, 0.0, 0.4032], ["N", 0.6667, 0.3333, 0.4032], ["N", 0.8333, 0.6667, 0.4032], ["N", 0.8333, 0.1667, 0.4032], ["Ga", 0.0, 0.5, 0.363], ["Ga", 0.1667, 0.8333, 0.363], ["Ga", 0.0, 0.0, 0.363], ["Ga", 0.1667, 0.3333, 0.363], ["Ga", 0.3333, 0.6667, 0.363], ["Ga", 0.3333, 0.1667, 0.363], ["Ga", 0.5, 0.5, 0.363], ["Ga", 0.6667, 0.8333, 0.363], ["Ga", 0.5, 0.0, 0.363], ["Ga", 0.6667, 0.3333, 0.363], ["Ga", 0.8333, 0.6667, 0.363], ["Ga", 0.8333, 0.1667, 0.363], ["N", 0.1667, 0.6667, 0.3498], ["N", 0.3333, 1.0, 0.3498], ["N", 0.1667, 0.1667, 0.3498], ["N", 0.3333, 0.5, 0.3498], ["N", 0.5, 0.8333, 0.3498], ["N", 0.5, 0.3333, 0.3498], ["N", 0.6667, 0.6667, 0.3498], ["N", 0.8333, 1.0, 0.3498], ["N", 0.6667, 0.1667, 0.3498], ["N", 0.8333, 0.5, 0.3498], ["N", 0.0, 0.8333, 0.3498], ["N", 1.0, 0.3333, 0.3498], ["H", 0.3333, 1.0, 0.3289], ["H", 0.1667, 0.1667, 0.3289], ["H", 0.3333, 0.5, 0.3289], ["H", 0.5, 0.8333, 0.3289], ["H", 0.6667, 0.6667, 0.3289], ["H", 0.6667, 0.1667, 0.3289], ["H", 0.8333, 0.5, 0.3289], ["H", 0.0, 0.8333, 0.3289], ["H", 1.0, 0.3333, 0.3289], ["Ga", 0.9927, 0.5013, 0.9993], ["Ga", 0.1634, 0.8285, 0.0076], ["Ga", 0.9947, 0.9914, 0.0017], ["Ga", 0.1595, 0.324, 0.0028], ["Ga", 0.3147, 0.648, 0.9966], ["Ga", 0.3341, 0.1596, 0.9987], ["Ga", 0.497, 0.4961, 0.0036], ["Ga", 0.6632, 0.8322, 0.0006], ["Ga", 0.5023, 0.9942, 0.0027], ["Ga", 0.6656, 0.3297, 0.0024], ["Ga", 0.8359, 0.6699, 0.999], ["Ga", 0.8336, 0.1635, 0.0018], ["N", 0.1638, 0.6621, 0.014], ["N", 0.3337, 0.995, 0.0138], ["N", 0.1675, 0.1597, 0.0131], ["N", 0.3294, 0.4934, 0.0128], ["N", 0.4861, 0.818, 0.012], ["N", 0.4949, 0.3294, 0.0132], ["N", 0.6641, 0.664, 0.0119], ["N", 0.8297, 0.9938, 0.0154], ["N", 0.6665, 0.1626, 0.0151], ["N", 0.8278, 0.5005, 0.0135], ["N", 0.9992, 0.8305, 0.0155], ["N", 0.9984, 0.3359, 0.0133], ["Ga", 0.1669, 0.6644, 0.0542], ["Ga", 0.3347, 0.001, 0.0545], ["Ga", 0.1671, 0.1652, 0.0535], ["Ga", 0.3327, 0.5001, 0.0537], ["Ga", 0.4977, 0.8303, 0.0529], ["Ga", 0.4992, 0.3323, 0.0539], ["Ga", 0.6676, 0.6674, 0.0534], ["Ga", 0.8328, 0.9994, 0.0543], ["Ga", 0.6675, 0.1664, 0.0545], ["Ga", 0.8333, 0.5007, 0.0534], ["Ga", 0.9985, 0.8331, 0.055], ["Ga", 0.9991, 0.3339, 0.0536], ["N", 0.0, 0.5, 0.0665], ["N", 0.1667, 0.8333, 0.0665], ["N", 0.0, 0.0, 0.0665], ["N", 0.1667, 0.3333, 0.0665], ["N", 0.3333, 0.6667, 0.0665], ["N", 0.3333, 0.1667, 0.0665], ["N", 0.5, 0.5, 0.0665], ["N", 0.6667, 0.8333, 0.0665], ["N", 0.5, 0.0, 0.0665], ["N", 0.6667, 0.3333, 0.0665], ["N", 0.8333, 0.6667, 0.0665], ["N", 0.8333, 0.1667, 0.0665], ["Ga", 0.0, 0.5, 0.1067], ["Ga", 0.1667, 0.8333, 0.1067], ["Ga", 0.0, 0.0, 0.1067], ["Ga", 0.1667, 0.3333, 0.1067], ["Ga", 0.3333, 0.6667, 0.1067], ["Ga", 0.3333, 0.1667, 0.1067], ["Ga", 0.5, 0.5, 0.1067], ["Ga", 0.6667, 0.8333, 0.1067], ["Ga", 0.5, 0.0, 0.1067], ["Ga", 0.6667, 0.3333, 0.1067], ["Ga", 0.8333, 0.6667, 0.1067], ["Ga", 0.8333, 0.1667, 0.1067], ["N", 0.1667, 0.6667, 0.1199], ["N", 0.3333, 1.0, 0.1199], ["N", 0.1667, 0.1667, 0.1199], ["N", 0.3333, 0.5, 0.1199], ["N", 0.5, 0.8333, 0.1199], ["N", 0.5, 0.3333, 0.1199], ["N", 0.6667, 0.6667, 0.1199], ["N", 0.8333, 1.0, 0.1199], ["N", 0.6667, 0.1667, 0.1199], ["N", 0.8333, 0.5, 0.1199], ["N", 0.0, 0.8333, 0.1199], ["N", 1.0, 0.3333, 0.1199], ["Ga", 0.1667, 0.6667, 0.1601], ["Ga", 0.3333, 1.0, 0.1601], ["Ga", 0.1667, 0.1667, 0.1601], ["Ga", 0.3333, 0.5, 0.1601], ["Ga", 0.5, 0.8333, 0.1601], ["Ga", 0.5, 0.3333, 0.1601], ["Ga", 0.6667, 0.6667, 0.1601], ["Ga", 0.8333, 1.0, 0.1601], ["Ga", 0.6667, 0.1667, 0.1601], ["Ga", 0.8333, 0.5, 0.1601], ["Ga", 0.0, 0.8333, 0.1601], ["Ga", 1.0, 0.3333, 0.1601], ["N", 0.0, 0.5, 0.1732], ["N", 0.1667, 0.8333, 0.1732], ["N", 0.0, 0.0, 0.1732], ["N", 0.1667, 0.3333, 0.1732], ["N", 0.3333, 0.6667, 0.1732], ["N", 0.3333, 0.1667, 0.1732], ["N", 0.5, 0.5, 0.1732], ["N", 0.6667, 0.8333, 0.1732], ["N", 0.5, 0.0, 0.1732], ["N", 0.6667, 0.3333, 0.1732], ["N", 0.8333, 0.6667, 0.1732], ["N", 0.8333, 0.1667, 0.1732], ["Ga", 0.0, 0.5, 0.2134], ["Ga", 0.1667, 0.8333, 0.2134], ["Ga", 0.0, 0.0, 0.2134], ["Ga", 0.1667, 0.3333, 0.2134], ["Ga", 0.3333, 0.6667, 0.2134], ["Ga", 0.3333, 0.1667, 0.2134], ["Ga", 0.5, 0.5, 0.2134], ["Ga", 0.6667, 0.8333, 0.2134], ["Ga", 0.5, 0.0, 0.2134], ["Ga", 0.6667, 0.3333, 0.2134], ["Ga", 0.8333, 0.6667, 0.2134], ["Ga", 0.8333, 0.1667, 0.2134], ["N", 0.1667, 0.6667, 0.2266], ["N", 0.3333, 1.0, 0.2266], ["N", 0.1667, 0.1667, 0.2266], ["N", 0.3333, 0.5, 0.2266], ["N", 0.5, 0.8333, 0.2266], ["N", 0.5, 0.3333, 0.2266], ["N", 0.6667, 0.6667, 0.2266], ["N", 0.8333, 1.0, 0.2266], ["N", 0.6667, 0.1667, 0.2266], ["N", 0.8333, 0.5, 0.2266], ["N", 0.0, 0.8333, 0.2266], ["N", 1.0, 0.3333, 0.2266], ["H", 0.3333, 1.0, 0.2475], ["H", 0.1667, 0.1667, 0.2475], ["H", 0.3333, 0.5, 0.2475], ["H", 0.5, 0.8333, 0.2475], ["H", 0.6667, 0.6667, 0.2475], ["H", 0.6667, 0.1667, 0.2475], ["H", 0.8333, 0.5, 0.2475], ["H", 0.0, 0.8333, 0.2475], ["H", 1.0, 0.3333, 0.2475], ["O", 0.3493, 0.8837, 0.7457], ["B", 0.8014, 0.0575, 0.7299], ["Si", 0.7064, 0.991, 0.8828], ["B", 0.2718, 0.9898, 0.806], ["N", 0.1294, 0.9247, 0.796], ["O", 0.875, 0.3203, 0.8456], ["N", 0.8778, 0.7199, 0.9621], ["O", 0.8317, 0.5338, 0.7866], ["B", 0.6463, 0.538, 0.6661], ["B", 0.0694, 0.456, 0.6244], ["O", 0.6877, 0.3597, 0.6132], ["N", 0.9531, 0.5162, 0.8775], ["N", 0.7281, 0.5198, 0.8388], ["O", 0.9718, 0.5827, 0.7413], ["Si", 0.4816, 0.672, 0.8786], ["B", 0.5761, 0.8745, 0.7017], ["N", 0.5563, 0.5925, 0.8631], ["O", 0.0677, 0.4041, 0.7525], ["N", 0.9989, 0.5546, 0.9626], ["O", 0.6138, 0.539, 0.6945], ["N", 0.7157, 0.9905, 0.7073], ["O", 0.4198, 0.4838, 0.9517], ["O", 0.1223, 0.6295, 0.7841], ["O", 0.521, 0.8956, 0.785], ["Si", 0.4622, 0.9819, 0.7682], ["O", 0.6254, 0.7513, 0.7618], ["B", 0.9354, 0.3833, 0.8699], ["N", 0.6813, 0.0193, 0.9174], ["O", 0.6715, 0.1214, 0.8776], ["B", 0.9183, 0.8526, 0.9486], ["N", 0.6942, 0.5535, 0.7428], ["N", 0.227, 0.5562, 0.9615], ["B", 0.3511, 0.3536, 0.7485], ["O", 0.1184, 0.2044, 0.8713], ["Si", 0.9836, 0.3299, 0.6746], ["O", 0.4219, 0.4902, 0.7562], ["B", 0.4938, 0.2255, 0.8994], ["N", 0.3969, 0.2505, 0.7523], ["O", 0.9412, 0.1548, 0.7293], ["O", 0.6498, 0.8548, 0.9637], ["N", 0.8449, 0.1387, 0.964], ["Si", 0.2542, 0.4352, 0.9455], ["O", 0.9197, 0.7773, 0.7613], ["N", 0.5456, 0.1544, 0.9174], ["O", 0.9013, 0.8498, 0.92], ["N", 0.7579, 0.5033, 0.6605], ["B", 0.677, 0.505, 0.7142], ["Si", 0.5871, 0.5923, 0.762], ["O", 0.6142, 0.5687, 0.7945], ["O", 0.5636, 0.8573, 0.6747], ["O", 0.6336, 0.5751, 0.9287], ["Si", 0.6888, 0.0051, 0.9511], ["O", 0.7624, 0.1329, 0.6121], ["O", 0.3888, 0.1553, 0.8813], ["O", 0.7501, 0.9195, 0.8051], ["N", 0.3966, 0.0514, 0.7914], ["B", 0.1642, 0.0804, 0.6298], ["Si", 0.0847, 0.2719, 0.8972], ["B", 0.0502, 0.5603, 0.807], ["O", 0.9859, 0.0333, 0.7782], ["O", 0.8475, 0.6476, 0.613], ["O", 0.1624, 0.4763, 0.6037], ["N", 0.5028, 0.6644, 0.6037], ["Si", 0.0797, 0.3049, 0.7286], ["Si", 0.2579, 0.1485, 0.7288], ["O", 0.1417, 0.2829, 0.9632], ["Si", 0.6887, 0.4815, 0.8036], ["B", 0.4034, 0.817, 0.8719], ["B", 0.2743, 0.074, 0.6725], ["B", 0.1072, 0.9655, 0.8226], ["B", 0.3543, 0.7765, 0.7318], ["O", 0.8921, 0.1674, 0.6731], ["O", 0.9314, 0.1839, 0.8163], ["N", 0.0277, 0.0317, 0.618], ["B", 0.6491, 0.0983, 0.6276], ["O", 0.3755, 0.1297, 0.9633], ["O", 0.5105, 0.0498, 0.6148], ["N", 0.2191, 0.2804, 0.7345], ["N", 0.9827, 0.9849, 0.9633], ["O", 0.082, 0.4038, 0.6481], ["N", 0.552, 0.8495, 0.8736], ["B", 0.7967, 0.4431, 0.6821], ["O", 0.5553, 0.032, 0.964], ["O", 0.8999, 0.7203, 0.8695], ["O", 0.473, 0.7952, 0.7208], ["N", 0.574, 0.57, 0.6471], ["O", 0.9747, 0.317, 0.8883], ["N", 0.1097, 0.9645, 0.8835], ["B", 0.6307, 0.1055, 0.9049], ["B", 0.5081, 0.5665, 0.9294], ["B", 0.6381, 0.5597, 0.8508], ["O", 0.1719, 0.0839, 0.6587], ["O", 0.6449, 0.3038, 0.9658], ["O", 0.3382, 0.8953, 0.8754], ["B", 0.5391, 0.6225, 0.6273], ["O", 0.2217, 0.387, 0.9138], ["O", 0.574, 0.1414, 0.7571], ["Si", 0.1011, 0.5642, 0.7525], ["O", 0.7509, 0.0254, 0.7569], ["Si", 0.8099, 0.5008, 0.6266], ["N", 0.802, 0.9345, 0.6497], ["O", 0.6512, 0.0901, 0.6549], ["Si", 0.0454, 0.9329, 0.7675], ["O", 0.143, 0.9987, 0.7413], ["O", 0.0318, 0.4276, 0.8096], ["O", 0.7773, 0.4802, 0.9262], ["O", 0.8528, 0.9954, 0.8751], ["O", 0.0112, 0.6228, 0.8275], ["O", 0.2476, 0.8494, 0.6143], ["O", 0.8937, 0.4059, 0.6792], ["O", 0.964, 0.4907, 0.6184], ["N", 0.2918, 0.1152, 0.6153], ["Si", 0.8593, 0.6118, 0.7562], ["Si", 0.9146, 0.0356, 0.807], ["Si", 0.274, 0.0009, 0.8689], ["N", 0.2402, 0.9971, 0.8354], ["Si", 0.6625, 0.8952, 0.7763], ["O", 0.3302, 0.6698, 0.872], ["B", 0.909, 0.9812, 0.6341], ["O", 0.2391, 0.6479, 0.7342], ["O", 0.0959, 0.5361, 0.9191], ["O", 0.0049, 0.1477, 0.9193], ["B", 0.109, 0.5552, 0.9474], ["Si", 0.7344, 0.0128, 0.6702], ["O", 0.3474, 0.0175, 0.6605], ["N", 0.0233, 0.7019, 0.9153], ["Si", 0.3481, 0.0047, 0.6267], ["O", 0.7433, 0.4321, 0.7083], ["B", 0.9446, 0.3086, 0.823], ["B", 0.6542, 0.4697, 0.9193], ["Si", 0.9868, 0.1321, 0.9516], ["Si", 0.9106, 0.6124, 0.9424], ["Si", 0.9848, 0.8093, 0.8971], ["B", 0.0291, 0.5859, 0.9022], ["O", 0.4648, 0.6313, 0.912], ["O", 0.5817, 0.3196, 0.7976], ["O", 0.5454, 0.3651, 0.9046], ["O", 0.3026, 0.1178, 0.6996], ["Si", 0.0164, 0.0367, 0.8658], ["N", 0.0024, 0.9952, 0.832], ["Si", 0.4909, 0.208, 0.7736], ["Si", 0.9007, 0.5934, 0.8521], ["Si", 0.5265, 0.1624, 0.9518], ["O", 0.0958, 0.3798, 0.6996]]}, "structure_after_r2scan": {"lattice_angstrom": [[9.567, 5.524, 0.0], [-9.567, 5.524, 0.0], [0.0, 0.0, 48.676]], "sites_fractional": [["Ga", 0.0019, 0.5025, 0.5755], ["Ga", 0.1792, 0.8387, 0.5779], ["Ga", 0.0041, 0.0067, 0.5782], ["Ga", 0.1639, 0.3473, 0.5745], ["Ga", 0.3398, 0.6599, 0.5802], ["Ga", 0.3289, 0.1692, 0.5774], ["Ga", 0.5037, 0.5174, 0.5755], ["Ga", 0.652, 0.8184, 0.5778], ["Ga", 0.501, 0.0079, 0.5741], ["Ga", 0.6692, 0.3405, 0.5755], ["Ga", 0.8434, 0.6715, 0.5752], ["Ga", 0.8202, 0.1603, 0.5756], ["N", 0.1726, 0.6688, 0.5646], ["N", 0.3358, 0.0075, 0.562], ["N", 0.1654, 0.1769, 0.5639], ["N", 0.3336, 0.5011, 0.5611], ["N", 0.4971, 0.8383, 0.5638], ["N", 0.4982, 0.341, 0.5653], ["N", 0.6778, 0.6706, 0.5618], ["N", 0.8273, 0.9926, 0.5655], ["N", 0.6631, 0.1728, 0.5614], ["N", 0.8384, 0.5034, 0.5616], ["N", 0.0116, 0.8426, 0.5645], ["N", 0.9883, 0.3276, 0.563], ["Ga", 0.1686, 0.6678, 0.5242], ["Ga", 0.3333, 0.0006, 0.5229], ["Ga", 0.1667, 0.1681, 0.5237], ["Ga", 0.3335, 0.5007, 0.5222], ["Ga", 0.4991, 0.8335, 0.5236], ["Ga", 0.4992, 0.3343, 0.5241], ["Ga", 0.6686, 0.6674, 0.5226], ["Ga", 0.8323, 0.9978, 0.5244], ["Ga", 0.6661, 0.1676, 0.5223], ["Ga", 0.8341, 0.5004, 0.5225], ["Ga", 0.0025, 0.835, 0.524], ["Ga", 0.9979, 0.3325, 0.5229], ["N", 0.0, 0.5, 0.5099], ["N", 0.1667, 0.8333, 0.5099], ["N", 0.0, 0.0, 0.5099], ["N", 0.1667, 0.3333, 0.5099], ["N", 0.3333, 0.6667, 0.5099], ["N", 0.3333, 0.1667, 0.5099], ["N", 0.5, 0.5, 0.5099], ["N", 0.6667, 0.8333, 0.5099], ["N", 0.5, 0.0, 0.5099], ["N", 0.6667, 0.3333, 0.5099], ["N", 0.8333, 0.6667, 0.5099], ["N", 0.8333, 0.1667, 0.5099], ["Ga", 0.0, 0.5, 0.4697], ["Ga", 0.1667, 0.8333, 0.4697], ["Ga", 0.0, 0.0, 0.4697], ["Ga", 0.1667, 0.3333, 0.4697], ["Ga", 0.3333, 0.6667, 0.4697], ["Ga", 0.3333, 0.1667, 0.4697], ["Ga", 0.5, 0.5, 0.4697], ["Ga", 0.6667, 0.8333, 0.4697], ["Ga", 0.5, 0.0, 0.4697], ["Ga", 0.6667, 0.3333, 0.4697], ["Ga", 0.8333, 0.6667, 0.4697], ["Ga", 0.8333, 0.1667, 0.4697], ["N", 0.1667, 0.6667, 0.4566], ["N", 0.3333, 1.0, 0.4566], ["N", 0.1667, 0.1667, 0.4566], ["N", 0.3333, 0.5, 0.4566], ["N", 0.5, 0.8333, 0.4566], ["N", 0.5, 0.3333, 0.4566], ["N", 0.6667, 0.6667, 0.4566], ["N", 0.8333, 1.0, 0.4566], ["N", 0.6667, 0.1667, 0.4566], ["N", 0.8333, 0.5, 0.4566], ["N", 0.0, 0.8333, 0.4566], ["N", 1.0, 0.3333, 0.4566], ["Ga", 0.1667, 0.6667, 0.4163], ["Ga", 0.3333, 1.0, 0.4163], ["Ga", 0.1667, 0.1667, 0.4163], ["Ga", 0.3333, 0.5, 0.4163], ["Ga", 0.5, 0.8333, 0.4163], ["Ga", 0.5, 0.3333, 0.4163], ["Ga", 0.6667, 0.6667, 0.4163], ["Ga", 0.8333, 1.0, 0.4163], ["Ga", 0.6667, 0.1667, 0.4163], ["Ga", 0.8333, 0.5, 0.4163], ["Ga", 0.0, 0.8333, 0.4163], ["Ga", 1.0, 0.3333, 0.4163], ["N", 0.0, 0.5, 0.4032], ["N", 0.1667, 0.8333, 0.4032], ["N", 0.0, 0.0, 0.4032], ["N", 0.1667, 0.3333, 0.4032], ["N", 0.3333, 0.6667, 0.4032], ["N", 0.3333, 0.1667, 0.4032], ["N", 0.5, 0.5, 0.4032], ["N", 0.6667, 0.8333, 0.4032], ["N", 0.5, 0.0, 0.4032], ["N", 0.6667, 0.3333, 0.4032], ["N", 0.8333, 0.6667, 0.4032], ["N", 0.8333, 0.1667, 0.4032], ["Ga", 0.0, 0.5, 0.363], ["Ga", 0.1667, 0.8333, 0.363], ["Ga", 0.0, 0.0, 0.363], ["Ga", 0.1667, 0.3333, 0.363], ["Ga", 0.3333, 0.6667, 0.363], ["Ga", 0.3333, 0.1667, 0.363], ["Ga", 0.5, 0.5, 0.363], ["Ga", 0.6667, 0.8333, 0.363], ["Ga", 0.5, 0.0, 0.363], ["Ga", 0.6667, 0.3333, 0.363], ["Ga", 0.8333, 0.6667, 0.363], ["Ga", 0.8333, 0.1667, 0.363], ["N", 0.1667, 0.6667, 0.3498], ["N", 0.3333, 1.0, 0.3498], ["N", 0.1667, 0.1667, 0.3498], ["N", 0.3333, 0.5, 0.3498], ["N", 0.5, 0.8333, 0.3498], ["N", 0.5, 0.3333, 0.3498], ["N", 0.6667, 0.6667, 0.3498], ["N", 0.8333, 1.0, 0.3498], ["N", 0.6667, 0.1667, 0.3498], ["N", 0.8333, 0.5, 0.3498], ["N", 0.0, 0.8333, 0.3498], ["N", 1.0, 0.3333, 0.3498], ["H", 0.3333, 1.0, 0.3289], ["H", 0.1667, 0.1667, 0.3289], ["H", 0.3333, 0.5, 0.3289], ["H", 0.5, 0.8333, 0.3289], ["H", 0.6667, 0.6667, 0.3289], ["H", 0.6667, 0.1667, 0.3289], ["H", 0.8333, 0.5, 0.3289], ["H", 0.0, 0.8333, 0.3289], ["H", 1.0, 0.3333, 0.3289], ["Ga", 0.9957, 0.5027, 0.9981], ["Ga", 0.1654, 0.8292, 0.0058], ["Ga", 0.9969, 0.9922, 0.001], ["Ga", 0.1622, 0.3254, 0.0025], ["Ga", 0.318, 0.6499, 0.9963], ["Ga", 0.3366, 0.1605, 0.998], ["Ga", 0.4985, 0.4968, 0.0016], ["Ga", 0.6658, 0.8333, 0.9999], ["Ga", 0.5045, 0.9955, 0.002], ["Ga", 0.6675, 0.3307, 0.0013], ["Ga", 0.8387, 0.6714, 0.998], ["Ga", 0.8363, 0.1645, 0.001], ["N", 0.1657, 0.6628, 0.0136], ["N", 0.336, 0.996, 0.0133], ["N", 0.1698, 0.1609, 0.0128], ["N", 0.3318, 0.4943, 0.0126], ["N", 0.4894, 0.8201, 0.0118], ["N", 0.4972, 0.3307, 0.0127], ["N", 0.6661, 0.6646, 0.0113], ["N", 0.832, 0.9951, 0.015], ["N", 0.669, 0.1639, 0.0146], ["N", 0.8306, 0.5014, 0.0128], ["N", 0.0013, 0.8314, 0.015], ["N", 0.0006, 0.337, 0.0129], ["Ga", 0.167, 0.6647, 0.0537], ["Ga", 0.3346, 0.0008, 0.054], ["Ga", 0.1674, 0.1652, 0.0532], ["Ga", 0.3333, 0.5002, 0.0534], ["Ga", 0.498, 0.8306, 0.0527], ["Ga", 0.4994, 0.3327, 0.0533], ["Ga", 0.6676, 0.6672, 0.0528], ["Ga", 0.833, 0.9995, 0.054], ["Ga", 0.6678, 0.1667, 0.054], ["Ga", 0.8335, 0.5009, 0.0529], ["Ga", 0.9989, 0.8332, 0.0546], ["Ga", 0.9993, 0.3342, 0.0533], ["N", 0.0, 0.5, 0.0665], ["N", 0.1667, 0.8333, 0.0665], ["N", 0.0, 0.0, 0.0665], ["N", 0.1667, 0.3333, 0.0665], ["N", 0.3333, 0.6667, 0.0665], ["N", 0.3333, 0.1667, 0.0665], ["N", 0.5, 0.5, 0.0665], ["N", 0.6667, 0.8333, 0.0665], ["N", 0.5, 0.0, 0.0665], ["N", 0.6667, 0.3333, 0.0665], ["N", 0.8333, 0.6667, 0.0665], ["N", 0.8333, 0.1667, 0.0665], ["Ga", 0.0, 0.5, 0.1067], ["Ga", 0.1667, 0.8333, 0.1067], ["Ga", 0.0, 0.0, 0.1067], ["Ga", 0.1667, 0.3333, 0.1067], ["Ga", 0.3333, 0.6667, 0.1067], ["Ga", 0.3333, 0.1667, 0.1067], ["Ga", 0.5, 0.5, 0.1067], ["Ga", 0.6667, 0.8333, 0.1067], ["Ga", 0.5, 0.0, 0.1067], ["Ga", 0.6667, 0.3333, 0.1067], ["Ga", 0.8333, 0.6667, 0.1067], ["Ga", 0.8333, 0.1667, 0.1067], ["N", 0.1667, 0.6667, 0.1199], ["N", 0.3333, 1.0, 0.1199], ["N", 0.1667, 0.1667, 0.1199], ["N", 0.3333, 0.5, 0.1199], ["N", 0.5, 0.8333, 0.1199], ["N", 0.5, 0.3333, 0.1199], ["N", 0.6667, 0.6667, 0.1199], ["N", 0.8333, 1.0, 0.1199], ["N", 0.6667, 0.1667, 0.1199], ["N", 0.8333, 0.5, 0.1199], ["N", 0.0, 0.8333, 0.1199], ["N", 1.0, 0.3333, 0.1199], ["Ga", 0.1667, 0.6667, 0.1601], ["Ga", 0.3333, 1.0, 0.1601], ["Ga", 0.1667, 0.1667, 0.1601], ["Ga", 0.3333, 0.5, 0.1601], ["Ga", 0.5, 0.8333, 0.1601], ["Ga", 0.5, 0.3333, 0.1601], ["Ga", 0.6667, 0.6667, 0.1601], ["Ga", 0.8333, 1.0, 0.1601], ["Ga", 0.6667, 0.1667, 0.1601], ["Ga", 0.8333, 0.5, 0.1601], ["Ga", 0.0, 0.8333, 0.1601], ["Ga", 1.0, 0.3333, 0.1601], ["N", 0.0, 0.5, 0.1732], ["N", 0.1667, 0.8333, 0.1732], ["N", 0.0, 0.0, 0.1732], ["N", 0.1667, 0.3333, 0.1732], ["N", 0.3333, 0.6667, 0.1732], ["N", 0.3333, 0.1667, 0.1732], ["N", 0.5, 0.5, 0.1732], ["N", 0.6667, 0.8333, 0.1732], ["N", 0.5, 0.0, 0.1732], ["N", 0.6667, 0.3333, 0.1732], ["N", 0.8333, 0.6667, 0.1732], ["N", 0.8333, 0.1667, 0.1732], ["Ga", 0.0, 0.5, 0.2134], ["Ga", 0.1667, 0.8333, 0.2134], ["Ga", 0.0, 0.0, 0.2134], ["Ga", 0.1667, 0.3333, 0.2134], ["Ga", 0.3333, 0.6667, 0.2134], ["Ga", 0.3333, 0.1667, 0.2134], ["Ga", 0.5, 0.5, 0.2134], ["Ga", 0.6667, 0.8333, 0.2134], ["Ga", 0.5, 0.0, 0.2134], ["Ga", 0.6667, 0.3333, 0.2134], ["Ga", 0.8333, 0.6667, 0.2134], ["Ga", 0.8333, 0.1667, 0.2134], ["N", 0.1667, 0.6667, 0.2266], ["N", 0.3333, 1.0, 0.2266], ["N", 0.1667, 0.1667, 0.2266], ["N", 0.3333, 0.5, 0.2266], ["N", 0.5, 0.8333, 0.2266], ["N", 0.5, 0.3333, 0.2266], ["N", 0.6667, 0.6667, 0.2266], ["N", 0.8333, 1.0, 0.2266], ["N", 0.6667, 0.1667, 0.2266], ["N", 0.8333, 0.5, 0.2266], ["N", 0.0, 0.8333, 0.2266], ["N", 1.0, 0.3333, 0.2266], ["H", 0.3333, 1.0, 0.2475], ["H", 0.1667, 0.1667, 0.2475], ["H", 0.3333, 0.5, 0.2475], ["H", 0.5, 0.8333, 0.2475], ["H", 0.6667, 0.6667, 0.2475], ["H", 0.6667, 0.1667, 0.2475], ["H", 0.8333, 0.5, 0.2475], ["H", 0.0, 0.8333, 0.2475], ["H", 1.0, 0.3333, 0.2475], ["O", 0.3736, 0.8951, 0.7428], ["B", 0.8065, 0.0546, 0.7285], ["Si", 0.7125, 0.9936, 0.8825], ["B", 0.2775, 0.9916, 0.8053], ["N", 0.1358, 0.9293, 0.7954], ["O", 0.8921, 0.324, 0.8466], ["N", 0.8841, 0.7224, 0.961], ["O", 0.8361, 0.5357, 0.786], ["B", 0.6621, 0.5488, 0.6654], ["B", 0.0738, 0.4548, 0.624], ["O", 0.6959, 0.3673, 0.6123], ["N", 0.9702, 0.5273, 0.8766], ["N", 0.7371, 0.5249, 0.8384], ["O", 0.9763, 0.5859, 0.7403], ["Si", 0.4898, 0.6735, 0.8787], ["B", 0.5817, 0.8644, 0.7004], ["N", 0.5583, 0.5895, 0.8628], ["O", 0.0722, 0.408, 0.7514], ["N", 0.0066, 0.5562, 0.9612], ["O", 0.629, 0.5509, 0.6933], ["N", 0.7218, 0.9825, 0.7056], ["O", 0.4283, 0.4859, 0.9522], ["O", 0.127, 0.6351, 0.7834], ["O", 0.53, 0.9016, 0.7841], ["Si", 0.4734, 0.9896, 0.7673], ["O", 0.6317, 0.7562, 0.7605], ["B", 0.9506, 0.3919, 0.8705], ["N", 0.6871, 0.0219, 0.9169], ["O", 0.6767, 0.1232, 0.8772], ["B", 0.9247, 0.856, 0.9478], ["N", 0.7021, 0.5594, 0.7417], ["N", 0.2391, 0.5645, 0.9605], ["B", 0.3567, 0.3585, 0.7476], ["O", 0.1246, 0.2128, 0.8707], ["Si", 0.9796, 0.3188, 0.6736], ["O", 0.4299, 0.4961, 0.7544], ["B", 0.5006, 0.2277, 0.8986], ["N", 0.4023, 0.2549, 0.7513], ["O", 0.9451, 0.155, 0.7271], ["O", 0.6563, 0.8568, 0.9629], ["N", 0.8506, 0.1422, 0.9629], ["Si", 0.263, 0.4398, 0.9456], ["O", 0.9263, 0.7817, 0.7604], ["N", 0.5485, 0.1543, 0.9168], ["O", 0.9079, 0.8548, 0.9194], ["N", 0.772, 0.5124, 0.6598], ["B", 0.6881, 0.5122, 0.7133], ["Si", 0.5945, 0.5971, 0.7612], ["O", 0.623, 0.5754, 0.7936], ["O", 0.572, 0.8478, 0.6729], ["O", 0.6402, 0.5738, 0.9284], ["Si", 0.6938, 0.0072, 0.9506], ["O", 0.7666, 0.1384, 0.6113], ["O", 0.3996, 0.1594, 0.8797], ["O", 0.7603, 0.9245, 0.804], ["N", 0.3994, 0.0532, 0.7895], ["B", 0.17, 0.0818, 0.6297], ["Si", 0.0932, 0.2769, 0.8975], ["B", 0.0563, 0.5665, 0.8065], ["O", 0.9941, 0.0403, 0.7774], ["O", 0.8613, 0.6525, 0.6118], ["O", 0.1698, 0.4773, 0.6036], ["N", 0.506, 0.6653, 0.6031], ["Si", 0.0827, 0.3068, 0.7279], ["Si", 0.263, 0.1522, 0.7287], ["O", 0.1475, 0.2876, 0.963], ["Si", 0.6944, 0.4862, 0.8034], ["B", 0.4104, 0.8174, 0.8723], ["B", 0.2788, 0.0749, 0.6727], ["B", 0.1161, 0.9706, 0.8221], ["B", 0.3651, 0.7775, 0.7309], ["O", 0.9007, 0.1556, 0.6703], ["O", 0.9379, 0.1905, 0.8143], ["N", 0.0344, 0.0354, 0.6171], ["B", 0.654, 0.0977, 0.6273], ["O", 0.3792, 0.1322, 0.9624], ["O", 0.5156, 0.0528, 0.6142], ["N", 0.2251, 0.2857, 0.7329], ["N", 0.9899, 0.9884, 0.9625], ["O", 0.079, 0.3955, 0.6472], ["N", 0.5599, 0.8506, 0.873], ["B", 0.7986, 0.4393, 0.6811], ["O", 0.56, 0.0339, 0.9633], ["O", 0.9081, 0.7269, 0.8691], ["O", 0.4731, 0.7809, 0.7178], ["N", 0.59, 0.5748, 0.6451], ["O", 0.9855, 0.3269, 0.8901], ["N", 0.1179, 0.9705, 0.8824], ["B", 0.636, 0.1078, 0.9046], ["B", 0.5171, 0.5695, 0.9298], ["B", 0.6459, 0.5608, 0.8515], ["O", 0.1751, 0.0817, 0.6583], ["O", 0.6497, 0.3071, 0.9646], ["O", 0.3452, 0.8961, 0.8747], ["B", 0.5464, 0.6285, 0.6272], ["O", 0.2321, 0.3905, 0.914], ["O", 0.5831, 0.1506, 0.7566], ["Si", 0.1057, 0.5684, 0.7521], ["O", 0.7544, 0.0256, 0.7551], ["Si", 0.819, 0.5062, 0.6263], ["N", 0.7978, 0.9262, 0.6456], ["O", 0.6534, 0.0813, 0.6543], ["Si", 0.0512, 0.937, 0.7672], ["O", 0.1469, 0.001, 0.7404], ["O", 0.0363, 0.4335, 0.8087], ["O", 0.7882, 0.4846, 0.9246], ["O", 0.86, 0.0019, 0.874], ["O", 0.0169, 0.6305, 0.8265], ["O", 0.2554, 0.8535, 0.6131], ["O", 0.8723, 0.3761, 0.6754], ["O", 0.9711, 0.4925, 0.617], ["N", 0.296, 0.1158, 0.6146], ["Si", 0.8652, 0.6157, 0.756], ["Si", 0.9241, 0.0423, 0.8064], ["Si", 0.2827, 0.0035, 0.8682], ["N", 0.2486, 0.9989, 0.8347], ["Si", 0.6704, 0.8991, 0.7757], ["O", 0.3384, 0.6701, 0.8717], ["B", 0.916, 0.9805, 0.6331], ["O", 0.2431, 0.6547, 0.7338], ["O", 0.1168, 0.5538, 0.9181], ["O", 0.0132, 0.1501, 0.9191], ["B", 0.1215, 0.5639, 0.9465], ["Si", 0.7391, 0.0044, 0.6688], ["O", 0.3526, 0.0195, 0.6602], ["N", 0.0321, 0.7093, 0.9145], ["Si", 0.3535, 0.0067, 0.6267], ["O", 0.7494, 0.434, 0.7072], ["B", 0.9554, 0.3148, 0.8229], ["B", 0.6626, 0.4706, 0.9186], ["Si", 0.9936, 0.1358, 0.9513], ["Si", 0.9189, 0.6163, 0.9413], ["Si", 0.9935, 0.8169, 0.8965], ["B", 0.0442, 0.5974, 0.9014], ["O", 0.4747, 0.6352, 0.9125], ["O", 0.5846, 0.3252, 0.7971], ["O", 0.5568, 0.3686, 0.9029], ["O", 0.3081, 0.1223, 0.6992], ["Si", 0.0252, 0.0444, 0.8652], ["N", 0.0139, 0.005, 0.8313], ["Si", 0.4957, 0.2128, 0.7732], ["Si", 0.9099, 0.6003, 0.8518], ["Si", 0.5305, 0.1637, 0.9511], ["O", 0.09, 0.3791, 0.6987]]}, "definitions": "The barrier for holes is the channel's valence edge less the insulator's, and that for electrons is the insulator's conduction edge less the channel's. By our own rule, the glass's valence edge passes over one filled level for every 20 anions, which in oxides usually puts it 0.2 to 0.7 eV under the highest, and with nitrogen can put it further. Its conduction edge passes over up to as many empty levels that are spread over fewer than ten atoms.", "notes_on_the_results": {"why_null": "Most of this design's stacks have no gap, so charge can cross their interfaces and pin the line-up. The mean barriers are left null, as are those of each stack with no gap."}, "run_times": ["r²SCAN and HSE06 on the channel's crystal (4 atoms): 11 s on 16 vCPUs (Intel Xeon).", "melt, quench and vibrations of the glass with PET-MAD, 6 runs (126 atoms): 2,983 to 3,091 s each on 4 vCPUs (AMD EPYC).", "r²SCAN relaxation of the glass in the DFT code, 6 runs (126 atoms): 103 to 476 s each on 16 vCPUs (AMD EPYC).", "levels of the glass in the DFT code, once with HSE06 and twice with dielectric-dependent PBE0, 6 runs (126 atoms): 282 to 423 s each on 16 vCPUs (AMD EPYC, Intel Xeon).", "melt and quench of the insulator on the channel with PET-MAD, 10 runs (312 atoms): 1,019 to 1,693 s each on 16 vCPUs (AMD EPYC, Intel Xeon).", "r²SCAN relaxation of the stack in the DFT code, 10 runs (402 atoms): 353 to 1,371 s each on 16 vCPUs (AMD EPYC, Intel Xeon)."]}